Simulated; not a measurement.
{"formula": "CaNiCu2", "space_group": "R-3m", "property": "Bader charges", "method": {"name": "r²SCAN, with Bader's analysis of the density", "program": "our DFT code", "known_error": "In our tests on over 100 crystals, our DFT code's and VASP's mean charges of an element differed by 0.01 e in the median, and by about 0.3 e at most, in perchlorates, where our DFT code's match a calculation with all the electrons."}, "notes": ["Sites are numbered by element in the order of the structure's list, and are given only where an element's atoms differ by 0.05 e or more.", "A Bader charge is not an oxidation state: in a salt it's usually smaller, and in an alloy it also counts how the atoms share the space.", "Our own script averages the atoms' charges, and gives any maximum of the density on a bond between two like atoms of a non-metal or metalloid to those atoms.", "Electrons between the atoms, as in an electride, count as an atom's unless the density has a maximum there."], "structure": {"cell": {"a": 5.061, "c": 24.57}, "sites": [["Ca", "3a", 0, 0, 0], ["Ca", "6c", 0, 0, 0.1411], ["Ni", "3b", 0, 0, 0.5], ["Ni", "6c", 0, 0, 0.3322], ["Cu", "18h", 0.1657, 0.8343, 0.4135]], "relaxed_in": "r²SCAN", "starting_structure": "a calculated one from the Open Quantum Materials Database"}, "values": {"mean_charges_e": {"Ca": 1.31, "Ni": -0.46, "Cu": -0.43}, "charges_of_unlike_sites_e": {"Ca1": 1.36, "Ca2": 1.28, "Ni1": -0.7, "Ni2": -0.33}, "mean_basin_volumes_Å3": {"Ca": 13.0, "Ni": 15.5, "Cu": 16.0}}, "ground_state": {"method": "r²SCAN", "program": "our DFT code", "energy_above_hull_meV_per_atom": 18, "magnetic_order": "none"}, "run_times": {"this_property": ["Our DFT code, r²SCAN single point with Bader charges (12 atoms, 500 k-points): 42 s on 4 vCPUs (AMD EPYC)."]}}